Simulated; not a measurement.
{"material": "amorphous Ta₀.₉Si₀.₁O₂.₄₅ on 4H-SiC", "family": "amorphous insulators on GaN and silicon carbide", "design": {"channel": "4H-SiC", "host": "Ta", "guest": "Si", "share": 0.1, "nitrogen": 0}, "what": "one periodic stack of amorphous Ta₀.₉Si₀.₁O₂.₄₅ and 4H-SiC(0001), with two interfaces", "formula": "Ta24C120H24O78Si123", "method": "Quenched from the melt with the learned potential PET-MAD, and partly relaxed in r²SCAN with the channel's inner planes held. The barriers use this stack's line-up, HSE06 edges for the channel, and dielectric-dependent PBE0 edges for the vibrating glass. The channel is two mirrored halves, whose backs are capped with hydrogen and face each other across a gap.", "check_against_measurements": {"summary": "Barriers for holes were compared with 18 photoemission values from three groups, mostly of simple oxides on GaN. A change of insulator within one group's values was 0.63 eV off, against 1.03 eV for predicting no change, but among the metal oxides alone it was hardly better than predicting no change. Barriers for electrons failed the same check (1.6 eV off, no better than no change), and oxynitrides, the interface's own dipole and the other properties are unchecked.", "properties": {"barrier for holes": {"bar": "missed, with an error in a change of 0.63 eV, where 0.5 was allowed and predicting no change gives 1.03", "least_change_taken_as_resolved": "0.65 eV"}}, "failed": {"barrier for electrons": "an error in a change of 1.63 eV, against a bar of 0.50 and 1.60 for predicting no change"}}, "known_limit": "Against 12 measured cases on GaN and SiC, ten of this method's conduction edges were within about 0.8 eV, as often high as low. MgO's was about 3 eV too low, and that of an oxide of Al and Ti 1.5 eV too high. So a change in the barrier for electrons between insulators was no better than predicting none.", "caveats": ["By our own rule, a cell is partly crystallised if its cations' strongest Bragg peak is over half a perfect crystal's. Glassy ones have 0.15 to 0.4 of it, and some lie between.", "The hybrid's gaps of these glasses can miss those of real films by about 2 eV either way. Silica's is 9.9 eV against a measured 8.9 (Afanas'ev and Stesmans, 2000), and MgO's barriers on GaN are 2.3 eV for holes and 0.1 for electrons, against a measured 1.2 and 2.8 (Supardan and colleagues, 2019)."], "quench_ps": 13.8, "partly_crystallised": false, "strongest_bragg_peak_of_the_cations": 0.349, "barriers_ev": {"electrons": 0.558, "holes": 2.094}, "r2scan_gap_at_one_k_point_ev": 2.725, "largest_force_left_ev_angstrom": 0.121, "structure_from_learned_potential": {"lattice_angstrom": [[9.228, 5.328, 0.0], [-9.228, 5.328, 0.0], [0.0, 0.0, 45.454]], "sites_fractional": [["Si", 0.0015, 0.5019, 0.6026], ["Si", 0.1636, 0.8291, 0.6046], ["Si", 0.003, 0.0029, 0.5999], ["Si", 0.1675, 0.3337, 0.6028], ["Si", 0.3383, 0.6714, 0.6049], ["Si", 0.3325, 0.171, 0.6042], ["Si", 0.5039, 0.5016, 0.6027], ["Si", 0.6725, 0.8357, 0.6009], ["Si", 0.5073, 0.0067, 0.6047], ["Si", 0.6665, 0.3371, 0.6035], ["Si", 0.8356, 0.6688, 0.6005], ["Si", 0.8344, 0.1705, 0.6025], ["C", 0.1708, 0.6679, 0.5897], ["C", 0.3338, 0.0005, 0.5921], ["C", 0.1684, 0.1689, 0.5882], ["C", 0.3363, 0.5035, 0.5904], ["C", 0.5038, 0.837, 0.5903], ["C", 0.4999, 0.3341, 0.589], ["C", 0.6681, 0.6668, 0.5878], ["C", 0.8357, 0.0044, 0.5878], ["C", 0.6684, 0.1717, 0.589], ["C", 0.8342, 0.5016, 0.5889], ["C", 0.0025, 0.8341, 0.5879], ["C", 0.002, 0.3357, 0.5893], ["Si", 0.1678, 0.667, 0.548], ["Si", 0.3333, 0.0001, 0.5489], ["Si", 0.1673, 0.1673, 0.5472], ["Si", 0.3338, 0.5009, 0.5481], ["Si", 0.5002, 0.834, 0.5481], ["Si", 0.4998, 0.3331, 0.5477], ["Si", 0.6666, 0.6662, 0.5468], ["Si", 0.8335, 0.001, 0.5469], ["Si", 0.6666, 0.1676, 0.5477], ["Si", 0.8332, 0.5, 0.5474], ["Si", 0.0008, 0.8331, 0.5469], ["Si", 0.0003, 0.3337, 0.5477], ["C", 0.1667, 0.5, 0.5338], ["C", 0.3333, 0.8333, 0.5338], ["C", 0.1667, 1.0, 0.5338], ["C", 0.3333, 0.3333, 0.5338], ["C", 0.5, 0.6667, 0.5338], ["C", 0.5, 0.1667, 0.5338], ["C", 0.6667, 0.5, 0.5338], ["C", 0.8333, 0.8333, 0.5338], ["C", 0.6667, 1.0, 0.5338], ["C", 0.8333, 0.3333, 0.5338], ["C", 0.0, 0.6667, 0.5338], ["C", 0.0, 0.1667, 0.5338], ["Si", 0.1667, 0.5, 0.4921], ["Si", 0.3333, 0.8333, 0.4921], ["Si", 0.1667, 1.0, 0.4921], ["Si", 0.3333, 0.3333, 0.4921], ["Si", 0.5, 0.6667, 0.4921], ["Si", 0.5, 0.1667, 0.4921], ["Si", 0.6667, 0.5, 0.4921], ["Si", 0.8333, 0.8333, 0.4921], ["Si", 0.6667, 1.0, 0.4921], ["Si", 0.8333, 0.3333, 0.4921], ["Si", 0.0, 0.6667, 0.4921], ["Si", 0.0, 0.1667, 0.4921], ["C", 0.1667, 0.6667, 0.4782], ["C", 0.3333, 0.0, 0.4782], ["C", 0.1667, 0.1667, 0.4782], ["C", 0.3333, 0.5, 0.4782], ["C", 0.5, 0.8333, 0.4782], ["C", 0.5, 0.3333, 0.4782], ["C", 0.6667, 0.6667, 0.4782], ["C", 0.8333, 0.0, 0.4782], ["C", 0.6667, 0.1667, 0.4782], ["C", 0.8333, 0.5, 0.4782], ["C", 0.0, 0.8333, 0.4782], ["C", 0.0, 0.3333, 0.4782], ["Si", 0.1667, 0.6667, 0.4367], ["Si", 0.3333, 0.0, 0.4367], ["Si", 0.1667, 0.1667, 0.4367], ["Si", 0.3333, 0.5, 0.4367], ["Si", 0.5, 0.8333, 0.4367], ["Si", 0.5, 0.3333, 0.4367], ["Si", 0.6667, 0.6667, 0.4367], ["Si", 0.8333, 0.0, 0.4367], ["Si", 0.6667, 0.1667, 0.4367], ["Si", 0.8333, 0.5, 0.4367], ["Si", 0.0, 0.8333, 0.4367], ["Si", 0.0, 0.3333, 0.4367], ["C", 1.0, 0.5, 0.423], ["C", 0.1667, 0.8333, 0.423], ["C", 0.0, 0.0, 0.423], ["C", 0.1667, 0.3333, 0.423], ["C", 0.3333, 0.6667, 0.423], ["C", 0.3333, 0.1667, 0.423], ["C", 0.5, 0.5, 0.423], ["C", 0.6667, 0.8333, 0.423], ["C", 0.5, 1.0, 0.423], ["C", 0.6667, 0.3333, 0.423], ["C", 0.8333, 0.6667, 0.423], ["C", 0.8333, 0.1667, 0.423], ["Si", 1.0, 0.5, 0.3813], ["Si", 0.1667, 0.8333, 0.3813], ["Si", 0.0, 0.0, 0.3813], ["Si", 0.1667, 0.3333, 0.3813], ["Si", 0.3333, 0.6667, 0.3813], ["Si", 0.3333, 0.1667, 0.3813], ["Si", 0.5, 0.5, 0.3813], ["Si", 0.6667, 0.8333, 0.3813], ["Si", 0.5, 1.0, 0.3813], ["Si", 0.6667, 0.3333, 0.3813], ["Si", 0.8333, 0.6667, 0.3813], ["Si", 0.8333, 0.1667, 0.3813], ["C", 0.1667, 0.6667, 0.3675], ["C", 0.3333, 0.0, 0.3675], ["C", 0.1667, 0.1667, 0.3675], ["C", 0.3333, 0.5, 0.3675], ["C", 0.5, 0.8333, 0.3675], ["C", 0.5, 0.3333, 0.3675], ["C", 0.6667, 0.6667, 0.3675], ["C", 0.8333, 0.0, 0.3675], ["C", 0.6667, 0.1667, 0.3675], ["C", 0.8333, 0.5, 0.3675], ["C", 0.0, 0.8333, 0.3675], ["C", 0.0, 0.3333, 0.3675], ["H", 0.1667, 0.6667, 0.3439], ["H", 0.3333, 0.0, 0.3439], ["H", 0.1667, 0.1667, 0.3439], ["H", 0.3333, 0.5, 0.3439], ["H", 0.5, 0.8333, 0.3439], ["H", 0.5, 0.3333, 0.3439], ["H", 0.6667, 0.6667, 0.3439], ["H", 0.8333, 0.0, 0.3439], ["H", 0.6667, 0.1667, 0.3439], ["H", 0.8333, 0.5, 0.3439], ["H", 0.0, 0.8333, 0.3439], ["H", 0.0, 0.3333, 0.3439], ["Si", 0.0007, 0.5041, 0.9994], ["Si", 0.1593, 0.8363, 0.9981], ["Si", 0.9894, 0.9948, 0.0001], ["Si", 0.1629, 0.335, 0.9992], ["Si", 0.3318, 0.6732, 0.0022], ["Si", 0.3292, 0.1692, 0.9968], ["Si", 0.5015, 0.503, 0.0], ["Si", 0.6633, 0.841, 0.9988], ["Si", 0.498, 0.0037, 0.0003], ["Si", 0.6616, 0.3336, 0.0012], ["Si", 0.8305, 0.6692, 0.9986], ["Si", 0.8318, 0.1741, 0.003], ["C", 0.1632, 0.6717, 0.0139], ["C", 0.3291, 0.0025, 0.0118], ["C", 0.1617, 0.166, 0.0118], ["C", 0.3324, 0.5021, 0.0132], ["C", 0.4988, 0.8379, 0.0144], ["C", 0.494, 0.3329, 0.0138], ["C", 0.6665, 0.6734, 0.0127], ["C", 0.8293, 0.0039, 0.0143], ["C", 0.6627, 0.1692, 0.0153], ["C", 0.8317, 0.5027, 0.0128], ["C", 0.9949, 0.8322, 0.0142], ["C", 0.0004, 0.3386, 0.0144], ["Si", 0.1656, 0.6679, 0.0553], ["Si", 0.3323, 0.0006, 0.0544], ["Si", 0.1662, 0.1665, 0.0545], ["Si", 0.3333, 0.4999, 0.0551], ["Si", 0.5003, 0.8343, 0.0556], ["Si", 0.4982, 0.3325, 0.0552], ["Si", 0.6671, 0.6684, 0.0548], ["Si", 0.8326, 0.0001, 0.0556], ["Si", 0.6657, 0.167, 0.0561], ["Si", 0.8336, 0.501, 0.0549], ["Si", 0.999, 0.8325, 0.0553], ["Si", 0.0006, 0.3347, 0.0557], ["C", 0.1667, 0.5, 0.0691], ["C", 0.3333, 0.8333, 0.0691], ["C", 0.1667, 1.0, 0.0691], ["C", 0.3333, 0.3333, 0.0691], ["C", 0.5, 0.6667, 0.0691], ["C", 0.5, 0.1667, 0.0691], ["C", 0.6667, 0.5, 0.0691], ["C", 0.8333, 0.8333, 0.0691], ["C", 0.6667, 1.0, 0.0691], ["C", 0.8333, 0.3333, 0.0691], ["C", 0.0, 0.6667, 0.0691], ["C", 0.0, 0.1667, 0.0691], ["Si", 0.1667, 0.5, 0.1108], ["Si", 0.3333, 0.8333, 0.1108], ["Si", 0.1667, 1.0, 0.1108], ["Si", 0.3333, 0.3333, 0.1108], ["Si", 0.5, 0.6667, 0.1108], ["Si", 0.5, 0.1667, 0.1108], ["Si", 0.6667, 0.5, 0.1108], ["Si", 0.8333, 0.8333, 0.1108], ["Si", 0.6667, 1.0, 0.1108], ["Si", 0.8333, 0.3333, 0.1108], ["Si", 0.0, 0.6667, 0.1108], ["Si", 0.0, 0.1667, 0.1108], ["C", 0.1667, 0.6667, 0.1247], ["C", 0.3333, 0.0, 0.1247], ["C", 0.1667, 0.1667, 0.1247], ["C", 0.3333, 0.5, 0.1247], ["C", 0.5, 0.8333, 0.1247], ["C", 0.5, 0.3333, 0.1247], ["C", 0.6667, 0.6667, 0.1247], ["C", 0.8333, 0.0, 0.1247], ["C", 0.6667, 0.1667, 0.1247], ["C", 0.8333, 0.5, 0.1247], ["C", 0.0, 0.8333, 0.1247], ["C", 0.0, 0.3333, 0.1247], ["Si", 0.1667, 0.6667, 0.1662], ["Si", 0.3333, 0.0, 0.1662], ["Si", 0.1667, 0.1667, 0.1662], ["Si", 0.3333, 0.5, 0.1662], ["Si", 0.5, 0.8333, 0.1662], ["Si", 0.5, 0.3333, 0.1662], ["Si", 0.6667, 0.6667, 0.1662], ["Si", 0.8333, 0.0, 0.1662], ["Si", 0.6667, 0.1667, 0.1662], ["Si", 0.8333, 0.5, 0.1662], ["Si", 0.0, 0.8333, 0.1662], ["Si", 0.0, 0.3333, 0.1662], ["C", 1.0, 0.5, 0.1799], ["C", 0.1667, 0.8333, 0.1799], ["C", 0.0, 0.0, 0.1799], ["C", 0.1667, 0.3333, 0.1799], ["C", 0.3333, 0.6667, 0.1799], ["C", 0.3333, 0.1667, 0.1799], ["C", 0.5, 0.5, 0.1799], ["C", 0.6667, 0.8333, 0.1799], ["C", 0.5, 1.0, 0.1799], ["C", 0.6667, 0.3333, 0.1799], ["C", 0.8333, 0.6667, 0.1799], ["C", 0.8333, 0.1667, 0.1799], ["Si", 1.0, 0.5, 0.2216], ["Si", 0.1667, 0.8333, 0.2216], ["Si", 0.0, 0.0, 0.2216], ["Si", 0.1667, 0.3333, 0.2216], ["Si", 0.3333, 0.6667, 0.2216], ["Si", 0.3333, 0.1667, 0.2216], ["Si", 0.5, 0.5, 0.2216], ["Si", 0.6667, 0.8333, 0.2216], ["Si", 0.5, 1.0, 0.2216], ["Si", 0.6667, 0.3333, 0.2216], ["Si", 0.8333, 0.6667, 0.2216], ["Si", 0.8333, 0.1667, 0.2216], ["C", 0.1667, 0.6667, 0.2355], ["C", 0.3333, 0.0, 0.2355], ["C", 0.1667, 0.1667, 0.2355], ["C", 0.3333, 0.5, 0.2355], ["C", 0.5, 0.8333, 0.2355], ["C", 0.5, 0.3333, 0.2355], ["C", 0.6667, 0.6667, 0.2355], ["C", 0.8333, 0.0, 0.2355], ["C", 0.6667, 0.1667, 0.2355], ["C", 0.8333, 0.5, 0.2355], ["C", 0.0, 0.8333, 0.2355], ["C", 0.0, 0.3333, 0.2355], ["H", 0.1667, 0.6667, 0.259], ["H", 0.3333, 0.0, 0.259], ["H", 0.1667, 0.1667, 0.259], ["H", 0.3333, 0.5, 0.259], ["H", 0.5, 0.8333, 0.259], ["H", 0.5, 0.3333, 0.259], ["H", 0.6667, 0.6667, 0.259], ["H", 0.8333, 0.0, 0.259], ["H", 0.6667, 0.1667, 0.259], ["H", 0.8333, 0.5, 0.259], ["H", 0.0, 0.8333, 0.259], ["H", 0.0, 0.3333, 0.259], ["O", 0.7691, 0.6559, 0.8484], ["O", 0.0402, 0.9255, 0.7534], ["O", 0.9457, 0.6252, 0.8109], ["O", 0.3235, 0.6796, 0.9665], ["Ta", 0.3354, 0.6753, 0.6837], ["O", 0.7329, 0.3296, 0.8054], ["Ta", 0.0154, 0.6437, 0.6694], ["Ta", 0.9911, 0.8464, 0.9349], ["O", 0.8787, 0.978, 0.7244], ["O", 0.6616, 0.9276, 0.6825], ["O", 0.5755, 0.1467, 0.6965], ["O", 0.538, 0.0246, 0.6401], ["O", 0.1601, 0.3469, 0.9632], ["O", 0.1211, 0.0469, 0.9211], ["O", 0.8226, 0.1851, 0.9669], ["O", 0.8382, 0.6878, 0.638], ["Ta", 0.6879, 0.0414, 0.9425], ["Ta", 0.9748, 0.522, 0.8995], ["Ta", 0.6819, 0.8035, 0.7124], ["Ta", 0.0637, 0.0401, 0.7879], ["O", 0.4757, 0.7102, 0.713], ["O", 0.2524, 0.2844, 0.9077], ["O", 0.007, 0.1578, 0.765], ["O", 0.6555, 0.7775, 0.7551], ["Ta", 0.524, 0.146, 0.8798], ["O", 0.6512, 0.6291, 0.6941], ["Ta", 0.0618, 0.9628, 0.7128], ["Ta", 0.1954, 0.526, 0.9424], ["O", 0.2762, 0.0421, 0.7216], ["O", 0.0244, 0.5093, 0.9635], ["Si", 0.3086, 0.1758, 0.9243], ["O", 0.3222, 0.1903, 0.6394], ["O", 0.1341, 0.5931, 0.6907], ["Ta", 0.4787, 0.8001, 0.848], ["Si", 0.6829, 0.213, 0.7792], ["O", 0.2759, 0.7623, 0.8382], ["O", 0.1699, 0.3243, 0.6383], ["O", 0.4296, 0.6423, 0.8719], ["O", 0.7939, 0.4382, 0.9176], ["O", 0.8498, 0.0584, 0.9201], ["O", 0.8254, 0.5211, 0.6835], ["O", 0.3264, 0.1735, 0.9604], ["O", 0.1383, 0.1503, 0.6928], ["O", 0.8729, 0.845, 0.9006], ["Ta", 0.6575, 0.4768, 0.9382], ["O", 0.0016, 0.7045, 0.9112], ["O", 0.466, 0.3355, 0.687], ["O", 0.6313, 0.5862, 0.9055], ["O", 0.6658, 0.0075, 0.7366], ["O", 0.5189, 0.5039, 0.6389], ["Ta", 0.4372, 0.0231, 0.7256], ["O", 0.3511, 0.6866, 0.6414], ["O", 0.5746, 0.4379, 0.815], ["O", 0.8269, 0.1709, 0.6382], ["O", 0.54, 0.1662, 0.7588], ["O", 0.4925, 0.7601, 0.8076], ["O", 0.9233, 0.9455, 0.8156], ["O", 0.3563, 0.3838, 0.857], ["Ta", 0.0317, 0.1736, 0.9035], ["O", 0.9373, 0.5149, 0.8601], ["Ta", 0.3932, 0.2935, 0.8269], ["O", 0.5161, 0.9869, 0.8607], ["O", 0.8266, 0.663, 0.9608], ["O", 0.8668, 0.2127, 0.697], ["O", 0.6841, 0.8651, 0.8541], ["O", 0.4849, 0.3291, 0.9161], ["O", 0.134, 0.7984, 0.64], ["O", 0.9905, 0.9841, 0.6358], ["O", 0.4033, 0.8684, 0.7561], ["O", 0.1801, 0.6218, 0.9092], ["O", 0.3687, 0.5433, 0.9257], ["O", 0.3559, 0.0779, 0.9035], ["Ta", 0.6332, 0.4736, 0.6693], ["O", 0.0267, 0.3531, 0.907], ["O", 0.9933, 0.5111, 0.638], ["O", 0.0628, 0.803, 0.6968], ["O", 0.5301, 0.5038, 0.9648], ["O", 0.1332, 0.8401, 0.9624], ["O", 0.6639, 0.3531, 0.6393], ["O", 0.3066, 0.4763, 0.6845], ["Ta", 0.7678, 0.483, 0.833], ["O", 0.6588, 0.0563, 0.7928], ["O", 0.5194, 0.0144, 0.9646], ["O", 0.6569, 0.3389, 0.9656], ["Ta", 0.2787, 0.2992, 0.6695], ["O", 0.2378, 0.2157, 0.8], ["O", 0.9562, 0.9557, 0.9655], ["Ta", 0.4357, 0.4869, 0.8949], ["Ta", 0.1162, 0.7846, 0.8266], ["O", 0.3701, 0.8637, 0.6968], ["O", 0.8719, 0.859, 0.6839], ["Ta", 0.8589, 0.8571, 0.8592], ["O", 0.656, 0.3338, 0.8637], ["O", 0.1724, 0.9344, 0.8004], ["O", 0.3991, 0.1429, 0.8443], ["O", 0.6348, 0.1204, 0.9102], ["O", 0.6602, 0.8675, 0.9629], ["O", 0.0492, 0.8534, 0.8558], ["O", 0.7024, 0.8318, 0.6363], ["Si", 0.8498, 0.845, 0.6495], ["Ta", 0.8668, 0.1513, 0.7355], ["O", 0.9911, 0.0943, 0.8673], ["Ta", 0.6892, 0.1032, 0.6705], ["Ta", 0.5632, 0.8741, 0.7731], ["O", 0.8236, 0.2759, 0.7574]]}, "structure_after_r2scan": {"lattice_angstrom": [[9.228, 5.328, 0.0], [-9.228, 5.328, 0.0], [0.0, 0.0, 45.454]], "sites_fractional": [["Si", 0.0016, 0.4988, 0.6023], ["Si", 0.1631, 0.8263, 0.6046], ["Si", 0.0029, 0.0003, 0.6001], ["Si", 0.1675, 0.3307, 0.603], ["Si", 0.3381, 0.6683, 0.6047], ["Si", 0.3326, 0.1679, 0.604], ["Si", 0.5039, 0.4989, 0.6026], ["Si", 0.6728, 0.8329, 0.6011], ["Si", 0.5074, 0.0034, 0.605], ["Si", 0.6667, 0.3338, 0.603], ["Si", 0.8356, 0.6663, 0.6003], ["Si", 0.8347, 0.1676, 0.6026], ["C", 0.1707, 0.6657, 0.5897], ["C", 0.334, 0.9979, 0.5924], ["C", 0.1683, 0.1664, 0.5883], ["C", 0.3361, 0.5007, 0.5905], ["C", 0.5039, 0.8344, 0.5905], ["C", 0.5, 0.3316, 0.5889], ["C", 0.6678, 0.6645, 0.5879], ["C", 0.8357, 0.002, 0.588], ["C", 0.6685, 0.1687, 0.5892], ["C", 0.8345, 0.4994, 0.5888], ["C", 0.0026, 0.8322, 0.5879], ["C", 0.0022, 0.333, 0.5894], ["Si", 0.1678, 0.6666, 0.548], ["Si", 0.3334, 0.9995, 0.5489], ["Si", 0.1671, 0.1667, 0.5472], ["Si", 0.3337, 0.5003, 0.5481], ["Si", 0.5004, 0.8336, 0.5481], ["Si", 0.4997, 0.3327, 0.5476], ["Si", 0.6665, 0.6658, 0.5469], ["Si", 0.8335, 0.0008, 0.547], ["Si", 0.6666, 0.167, 0.5478], ["Si", 0.8332, 0.4997, 0.5473], ["Si", 0.0009, 0.8329, 0.547], ["Si", 0.0004, 0.3331, 0.5477], ["C", 0.1667, 0.5, 0.5338], ["C", 0.3333, 0.8333, 0.5338], ["C", 0.1667, 1.0, 0.5338], ["C", 0.3333, 0.3333, 0.5338], ["C", 0.5, 0.6667, 0.5338], ["C", 0.5, 0.1667, 0.5338], ["C", 0.6667, 0.5, 0.5338], ["C", 0.8333, 0.8333, 0.5338], ["C", 0.6667, 1.0, 0.5338], ["C", 0.8333, 0.3333, 0.5338], ["C", 0.0, 0.6667, 0.5338], ["C", 0.0, 0.1667, 0.5338], ["Si", 0.1667, 0.5, 0.4921], ["Si", 0.3333, 0.8333, 0.4921], ["Si", 0.1667, 1.0, 0.4921], ["Si", 0.3333, 0.3333, 0.4921], ["Si", 0.5, 0.6667, 0.4921], ["Si", 0.5, 0.1667, 0.4921], ["Si", 0.6667, 0.5, 0.4921], ["Si", 0.8333, 0.8333, 0.4921], ["Si", 0.6667, 1.0, 0.4921], ["Si", 0.8333, 0.3333, 0.4921], ["Si", 0.0, 0.6667, 0.4921], ["Si", 0.0, 0.1667, 0.4921], ["C", 0.1667, 0.6667, 0.4782], ["C", 0.3333, 0.0, 0.4782], ["C", 0.1667, 0.1667, 0.4782], ["C", 0.3333, 0.5, 0.4782], ["C", 0.5, 0.8333, 0.4782], ["C", 0.5, 0.3333, 0.4782], ["C", 0.6667, 0.6667, 0.4782], ["C", 0.8333, 0.0, 0.4782], ["C", 0.6667, 0.1667, 0.4782], ["C", 0.8333, 0.5, 0.4782], ["C", 0.0, 0.8333, 0.4782], ["C", 0.0, 0.3333, 0.4782], ["Si", 0.1667, 0.6667, 0.4367], ["Si", 0.3333, 0.0, 0.4367], ["Si", 0.1667, 0.1667, 0.4367], ["Si", 0.3333, 0.5, 0.4367], ["Si", 0.5, 0.8333, 0.4367], ["Si", 0.5, 0.3333, 0.4367], ["Si", 0.6667, 0.6667, 0.4367], ["Si", 0.8333, 0.0, 0.4367], ["Si", 0.6667, 0.1667, 0.4367], ["Si", 0.8333, 0.5, 0.4367], ["Si", 0.0, 0.8333, 0.4367], ["Si", 0.0, 0.3333, 0.4367], ["C", 1.0, 0.5, 0.423], ["C", 0.1667, 0.8333, 0.423], ["C", 0.0, 0.0, 0.423], ["C", 0.1667, 0.3333, 0.423], ["C", 0.3333, 0.6667, 0.423], ["C", 0.3333, 0.1667, 0.423], ["C", 0.5, 0.5, 0.423], ["C", 0.6667, 0.8333, 0.423], ["C", 0.5, 1.0, 0.423], ["C", 0.6667, 0.3333, 0.423], ["C", 0.8333, 0.6667, 0.423], ["C", 0.8333, 0.1667, 0.423], ["Si", 1.0, 0.5, 0.3813], ["Si", 0.1667, 0.8333, 0.3813], ["Si", 0.0, 0.0, 0.3813], ["Si", 0.1667, 0.3333, 0.3813], ["Si", 0.3333, 0.6667, 0.3813], ["Si", 0.3333, 0.1667, 0.3813], ["Si", 0.5, 0.5, 0.3813], ["Si", 0.6667, 0.8333, 0.3813], ["Si", 0.5, 1.0, 0.3813], ["Si", 0.6667, 0.3333, 0.3813], ["Si", 0.8333, 0.6667, 0.3813], ["Si", 0.8333, 0.1667, 0.3813], ["C", 0.1667, 0.6667, 0.3675], ["C", 0.3333, 0.0, 0.3675], ["C", 0.1667, 0.1667, 0.3675], ["C", 0.3333, 0.5, 0.3675], ["C", 0.5, 0.8333, 0.3675], ["C", 0.5, 0.3333, 0.3675], ["C", 0.6667, 0.6667, 0.3675], ["C", 0.8333, 0.0, 0.3675], ["C", 0.6667, 0.1667, 0.3675], ["C", 0.8333, 0.5, 0.3675], ["C", 0.0, 0.8333, 0.3675], ["C", 0.0, 0.3333, 0.3675], ["H", 0.1667, 0.6667, 0.3439], ["H", 0.3333, 0.0, 0.3439], ["H", 0.1667, 0.1667, 0.3439], ["H", 0.3333, 0.5, 0.3439], ["H", 0.5, 0.8333, 0.3439], ["H", 0.5, 0.3333, 0.3439], ["H", 0.6667, 0.6667, 0.3439], ["H", 0.8333, 0.0, 0.3439], ["H", 0.6667, 0.1667, 0.3439], ["H", 0.8333, 0.5, 0.3439], ["H", 0.0, 0.8333, 0.3439], ["H", 0.0, 0.3333, 0.3439], ["Si", 0.0016, 0.5005, 0.9993], ["Si", 0.1609, 0.8334, 0.9987], ["Si", 0.9903, 0.9915, 1.0], ["Si", 0.1635, 0.3317, 0.9997], ["Si", 0.3328, 0.6705, 0.0024], ["Si", 0.3291, 0.1655, 0.9973], ["Si", 0.502, 0.5005, 0.0005], ["Si", 0.6635, 0.8367, 0.9996], ["Si", 0.499, 0.0011, 0.0005], ["Si", 0.6617, 0.3308, 0.0017], ["Si", 0.8309, 0.6662, 0.9992], ["Si", 0.8316, 0.1702, 0.0027], ["C", 0.1641, 0.6688, 0.0139], ["C", 0.3303, 0.0001, 0.012], ["C", 0.162, 0.1631, 0.012], ["C", 0.3329, 0.4999, 0.0134], ["C", 0.4988, 0.835, 0.0147], ["C", 0.4941, 0.3303, 0.014], ["C", 0.667, 0.6705, 0.0132], ["C", 0.8304, 0.0012, 0.0142], ["C", 0.6637, 0.167, 0.0152], ["C", 0.8327, 0.5, 0.0128], ["C", 0.9961, 0.8297, 0.0143], ["C", 1.0, 0.335, 0.0143], ["Si", 0.1656, 0.6673, 0.0553], ["Si", 0.3326, 0.0, 0.0546], ["Si", 0.1659, 0.1658, 0.0545], ["Si", 0.3334, 0.4995, 0.0552], ["Si", 0.5002, 0.8338, 0.0557], ["Si", 0.498, 0.3319, 0.0553], ["Si", 0.6673, 0.668, 0.0551], ["Si", 0.8328, 0.9998, 0.0555], ["Si", 0.6658, 0.1665, 0.056], ["Si", 0.834, 0.5005, 0.055], ["Si", 0.9991, 0.8321, 0.0554], ["Si", 0.0002, 0.3338, 0.0556], ["C", 0.1667, 0.5, 0.0691], ["C", 0.3333, 0.8333, 0.0691], ["C", 0.1667, 1.0, 0.0691], ["C", 0.3333, 0.3333, 0.0691], ["C", 0.5, 0.6667, 0.0691], ["C", 0.5, 0.1667, 0.0691], ["C", 0.6667, 0.5, 0.0691], ["C", 0.8333, 0.8333, 0.0691], ["C", 0.6667, 1.0, 0.0691], ["C", 0.8333, 0.3333, 0.0691], ["C", 0.0, 0.6667, 0.0691], ["C", 0.0, 0.1667, 0.0691], ["Si", 0.1667, 0.5, 0.1108], ["Si", 0.3333, 0.8333, 0.1108], ["Si", 0.1667, 1.0, 0.1108], ["Si", 0.3333, 0.3333, 0.1108], ["Si", 0.5, 0.6667, 0.1108], ["Si", 0.5, 0.1667, 0.1108], ["Si", 0.6667, 0.5, 0.1108], ["Si", 0.8333, 0.8333, 0.1108], ["Si", 0.6667, 1.0, 0.1108], ["Si", 0.8333, 0.3333, 0.1108], ["Si", 0.0, 0.6667, 0.1108], ["Si", 0.0, 0.1667, 0.1108], ["C", 0.1667, 0.6667, 0.1247], ["C", 0.3333, 0.0, 0.1247], ["C", 0.1667, 0.1667, 0.1247], ["C", 0.3333, 0.5, 0.1247], ["C", 0.5, 0.8333, 0.1247], ["C", 0.5, 0.3333, 0.1247], ["C", 0.6667, 0.6667, 0.1247], ["C", 0.8333, 0.0, 0.1247], ["C", 0.6667, 0.1667, 0.1247], ["C", 0.8333, 0.5, 0.1247], ["C", 0.0, 0.8333, 0.1247], ["C", 0.0, 0.3333, 0.1247], ["Si", 0.1667, 0.6667, 0.1662], ["Si", 0.3333, 0.0, 0.1662], ["Si", 0.1667, 0.1667, 0.1662], ["Si", 0.3333, 0.5, 0.1662], ["Si", 0.5, 0.8333, 0.1662], ["Si", 0.5, 0.3333, 0.1662], ["Si", 0.6667, 0.6667, 0.1662], ["Si", 0.8333, 0.0, 0.1662], ["Si", 0.6667, 0.1667, 0.1662], ["Si", 0.8333, 0.5, 0.1662], ["Si", 0.0, 0.8333, 0.1662], ["Si", 0.0, 0.3333, 0.1662], ["C", 1.0, 0.5, 0.1799], ["C", 0.1667, 0.8333, 0.1799], ["C", 0.0, 0.0, 0.1799], ["C", 0.1667, 0.3333, 0.1799], ["C", 0.3333, 0.6667, 0.1799], ["C", 0.3333, 0.1667, 0.1799], ["C", 0.5, 0.5, 0.1799], ["C", 0.6667, 0.8333, 0.1799], ["C", 0.5, 1.0, 0.1799], ["C", 0.6667, 0.3333, 0.1799], ["C", 0.8333, 0.6667, 0.1799], ["C", 0.8333, 0.1667, 0.1799], ["Si", 1.0, 0.5, 0.2216], ["Si", 0.1667, 0.8333, 0.2216], ["Si", 0.0, 0.0, 0.2216], ["Si", 0.1667, 0.3333, 0.2216], ["Si", 0.3333, 0.6667, 0.2216], ["Si", 0.3333, 0.1667, 0.2216], ["Si", 0.5, 0.5, 0.2216], ["Si", 0.6667, 0.8333, 0.2216], ["Si", 0.5, 1.0, 0.2216], ["Si", 0.6667, 0.3333, 0.2216], ["Si", 0.8333, 0.6667, 0.2216], ["Si", 0.8333, 0.1667, 0.2216], ["C", 0.1667, 0.6667, 0.2355], ["C", 0.3333, 0.0, 0.2355], ["C", 0.1667, 0.1667, 0.2355], ["C", 0.3333, 0.5, 0.2355], ["C", 0.5, 0.8333, 0.2355], ["C", 0.5, 0.3333, 0.2355], ["C", 0.6667, 0.6667, 0.2355], ["C", 0.8333, 0.0, 0.2355], ["C", 0.6667, 0.1667, 0.2355], ["C", 0.8333, 0.5, 0.2355], ["C", 0.0, 0.8333, 0.2355], ["C", 0.0, 0.3333, 0.2355], ["H", 0.1667, 0.6667, 0.259], ["H", 0.3333, 0.0, 0.259], ["H", 0.1667, 0.1667, 0.259], ["H", 0.3333, 0.5, 0.259], ["H", 0.5, 0.8333, 0.259], ["H", 0.5, 0.3333, 0.259], ["H", 0.6667, 0.6667, 0.259], ["H", 0.8333, 0.0, 0.259], ["H", 0.6667, 0.1667, 0.259], ["H", 0.8333, 0.5, 0.259], ["H", 0.0, 0.8333, 0.259], ["H", 0.0, 0.3333, 0.259], ["O", 0.7734, 0.6367, 0.8479], ["O", 0.04, 0.9071, 0.7531], ["O", 0.947, 0.5994, 0.8108], ["O", 0.3284, 0.6762, 0.9664], ["Ta", 0.3371, 0.6677, 0.6833], ["O", 0.7345, 0.3009, 0.8077], ["Ta", 0.0165, 0.636, 0.6688], ["Ta", 0.9934, 0.8337, 0.9354], ["O", 0.8802, 0.9641, 0.7248], ["O", 0.6639, 0.9211, 0.6829], ["O", 0.5803, 0.1388, 0.6977], ["O", 0.5379, 0.0176, 0.6406], ["O", 0.1625, 0.342, 0.9636], ["O", 0.1236, 0.0338, 0.9209], ["O", 0.8219, 0.1759, 0.9664], ["O", 0.838, 0.6825, 0.638], ["Ta", 0.6866, 0.0288, 0.9429], ["Ta", 0.968, 0.4984, 0.9008], ["Ta", 0.6836, 0.7932, 0.7121], ["Ta", 0.0704, 0.0239, 0.7876], ["O", 0.4769, 0.7031, 0.7132], ["O", 0.2479, 0.2728, 0.9084], ["O", 0.0163, 0.1435, 0.7646], ["O", 0.6591, 0.7597, 0.7544], ["Ta", 0.5225, 0.122, 0.8787], ["O", 0.6502, 0.6201, 0.6933], ["Ta", 0.0648, 0.9532, 0.7129], ["Ta", 0.2026, 0.5213, 0.9428], ["O", 0.279, 0.0347, 0.7229], ["O", 0.0285, 0.5039, 0.9634], ["Si", 0.3085, 0.1678, 0.9249], ["O", 0.3226, 0.1844, 0.6394], ["O", 0.1364, 0.5873, 0.6905], ["Ta", 0.4775, 0.7745, 0.8464], ["Si", 0.6837, 0.1888, 0.7806], ["O", 0.2766, 0.7396, 0.8368], ["O", 0.1694, 0.319, 0.6386], ["O", 0.4198, 0.6118, 0.8692], ["O", 0.7871, 0.4225, 0.9182], ["O", 0.8486, 0.0411, 0.9207], ["O", 0.8263, 0.5149, 0.6831], ["O", 0.3226, 0.1629, 0.961], ["O", 0.1411, 0.1421, 0.6931], ["O", 0.8787, 0.8309, 0.8996], ["Ta", 0.6575, 0.4722, 0.939], ["O", 0.9979, 0.6849, 0.9134], ["O", 0.4668, 0.3265, 0.6869], ["O", 0.6308, 0.574, 0.9048], ["O", 0.6706, 0.9919, 0.7371], ["O", 0.519, 0.4985, 0.6389], ["Ta", 0.4387, 0.0124, 0.7262], ["O", 0.3505, 0.6797, 0.6413], ["O", 0.5817, 0.4182, 0.8138], ["O", 0.8283, 0.166, 0.6385], ["O", 0.5427, 0.15, 0.7602], ["O", 0.4921, 0.736, 0.806], ["O", 0.931, 0.9313, 0.8156], ["O", 0.3693, 0.3489, 0.8582], ["Ta", 0.0272, 0.155, 0.9032], ["O", 0.9301, 0.4892, 0.8613], ["Ta", 0.4045, 0.2666, 0.8264], ["O", 0.5128, 0.9531, 0.8627], ["O", 0.8262, 0.657, 0.9613], ["O", 0.8681, 0.2009, 0.6977], ["O", 0.6834, 0.8369, 0.8534], ["O", 0.4803, 0.3238, 0.919], ["O", 0.1327, 0.7931, 0.6401], ["O", 0.9909, 0.9802, 0.636], ["O", 0.403, 0.8558, 0.7556], ["O", 0.1765, 0.6046, 0.9091], ["O", 0.372, 0.5356, 0.9249], ["O", 0.3623, 0.0769, 0.9029], ["Ta", 0.6328, 0.4647, 0.6687], ["O", 0.0175, 0.333, 0.9063], ["O", 0.9937, 0.5031, 0.6379], ["O", 0.0659, 0.7951, 0.6968], ["O", 0.5324, 0.503, 0.9654], ["O", 0.1361, 0.8332, 0.9628], ["O", 0.6633, 0.3455, 0.639], ["O", 0.3086, 0.4688, 0.6849], ["Ta", 0.7709, 0.4643, 0.8329], ["O", 0.6556, 0.0296, 0.7934], ["O", 0.5216, 0.0094, 0.9649], ["O", 0.6553, 0.3337, 0.9661], ["Ta", 0.2788, 0.2913, 0.6693], ["O", 0.2456, 0.1953, 0.8005], ["O", 0.9584, 0.9477, 0.9655], ["Ta", 0.4344, 0.4688, 0.8946], ["Ta", 0.1184, 0.7627, 0.8255], ["O", 0.3722, 0.8562, 0.6969], ["O", 0.8735, 0.8504, 0.6838], ["Ta", 0.8626, 0.8399, 0.8585], ["O", 0.6471, 0.3125, 0.8641], ["O", 0.1726, 0.9114, 0.7992], ["O", 0.4052, 0.1073, 0.8413], ["O", 0.635, 0.1045, 0.9097], ["O", 0.6596, 0.8576, 0.9635], ["O", 0.0522, 0.8303, 0.855], ["O", 0.7036, 0.8278, 0.6365], ["Si", 0.851, 0.84, 0.6494], ["Ta", 0.873, 0.1385, 0.7358], ["O", 0.9875, 0.075, 0.8671], ["Ta", 0.6909, 0.0958, 0.6704], ["Ta", 0.561, 0.8525, 0.7718], ["O", 0.8257, 0.2548, 0.7592]]}, "definitions": "The barrier for holes is the channel's valence edge less the insulator's, and that for electrons is the insulator's conduction edge less the channel's. By our own rule, the glass's valence edge passes over one filled level for every 20 anions, which in oxides usually puts it 0.2 to 0.7 eV under the highest, and with nitrogen can put it further. Its conduction edge passes over up to as many empty levels that are spread over fewer than ten atoms.", "run_times": ["r²SCAN and HSE06 on the channel's crystal (8 atoms): 8 s on 16 vCPUs (Intel Xeon).", "melt, quench and vibrations of the glass with PET-MAD, 6 runs (100 atoms): 1,555 to 1,980 s each on 4 vCPUs (AMD EPYC).", "r²SCAN relaxation of the glass in the DFT code, 6 runs (100 atoms): 198 to 371 s each on 16 vCPUs (AMD EPYC, Intel Xeon).", "levels of the glass in the DFT code, once with HSE06 and twice with dielectric-dependent PBE0, 6 runs (100 atoms): 230 to 503 s each on 16 vCPUs (AMD EPYC, Intel Xeon).", "melt and quench of the insulator on the channel with PET-MAD, 10 runs (273 atoms): 655 to 1,589 s each on 16 vCPUs (AMD EPYC, Intel Xeon).", "r²SCAN relaxation of the stack in the DFT code, 10 runs (369 atoms): 170 to 363 s each on 16 vCPUs (AMD EPYC, Intel Xeon)."]}